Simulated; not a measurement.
{"formula": "Cs2Cu2PaS4", "space_group": "C2/m", "property": "magnetic ground state among collinear orders", "method": {"name": "r²SCAN+rVV10", "program": "dft", "known_error": "On compounds of Ce, Yb and the actinides in our tests, it told rightly whether a magnet has a net moment or is an antiferromagnet in 29 of 41, and gave moments to 30 of 43 that have no magnetic order. Its competing phases and elements may have used any of our builds. Put on one zero, their energies agreed within 0.13 meV per atom in nine of ten, but about one magnetic run in fifty ended in another state."}, "notes": ["The moments are spins alone, and a site's is that within a sphere whose radius is about 0.4 of its atom's shortest bond.", "The values with spin–orbit coupling rest on a further run, with no atom moved and the spins started along c. All the others leave it out.", "Few compounds of Pa have been made, so a missing competing phase is likelier than usual.", "A partly filled 5f shell has several states in r²SCAN, and a calculation can end in one that is up to 0.1 eV per atom above the lowest, with another gap and another ranking of the magnetic orders.", "The moments on protactinium are the spins alone, without the orbital moment, which opposes the spin and is usually as large or larger. The real moments on protactinium, and their order, may be quite different, or they may vanish.", "r²SCAN puts the filled 5f levels of protactinium too high and the empty ones too low, so the real gap may be much wider than r²SCAN's.", "The ground state's two gaps alone don't show whether spin–orbit coupling has inverted the bands."], "caution": "Some of these results are doubtful; see the notes after them.", "values": {"magnetic_order": "antiferromagnetic", "kind_of_order_is_decided_in_this_method": true, "net_moment_μB_per_formula_unit": 0.0, "site_moments_μB": {"Pa": [0.71, -0.71]}, "with_spin_orbit": {"sizes_of_spin_moments_μB": {"Pa": 0.64}}, "without_it_on_the_same_k_points": {"sizes_of_spin_moments_μB": {"Pa": 0.71}}}, "structure": {"cell": {"a": 14.501, "b": 3.926, "c": 8.135, "beta": 108.2}, "sites": [["Cs", "4i", 0.1393, 0, 0.5575], ["Cu", "4i", 0.3215, 0, 0.0197], ["Pa", "2a", 0, 0, 0], ["S", "4i", 0.1951, 0, 0.1497], ["S", "4i", 0.4755, 0, 0.221]], "relaxed_in": "r²SCAN+rVV10", "starting_structure": "a calculated one from the Alexandria database"}, "ground_state": {"method": "r²SCAN+rVV10", "program": "dft", "energy_above_hull_meV_per_atom": 0}, "notes_on_the_results": {"notes": ["By their coarse meshes of k-points, the list's energies can be several meV off.", "Spins are parallel out to 7.85 Å, and opposed in all of the Pa–Pa pairs at 8.14 Å and in all at 9.03 Å. The spins form alternating (001) layers, 7.7 Å apart.", "This is the lowest state found from 11 collinear starts. The list's distances and energies, per Pa, are from rougher runs with fewer k-points, on the structure relaxed from parallel spins. With the full k-points, and relaxed only where that promised a gain, this state lies 5.0 meV per Pa below parallel spins. Relaxing this order promised next to no gain, so its structure is the one to which the parallel start relaxed. The order that is lowest in the list ends 0.2 meV per Pa above this one. The list leaves out further states, from −1.9 up."]}}